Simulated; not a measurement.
{"formula": "ZnMn2Se4", "space_group": "Fd-3m", "property": "Bader charges", "method": {"name": "r²SCAN, with Bader's analysis of the density", "program": "our DFT code", "known_error": "In our tests on over 100 crystals, our DFT code's and VASP's mean charges of an element differed by 0.01 e in the median, and by about 0.3 e at most, in perchlorates, where our DFT code's match a calculation with all the electrons."}, "notes": ["A Bader charge is not an oxidation state: in a salt it's usually smaller, and in an alloy it also counts how the atoms share the space.", "Our own script averages the atoms' charges, and gives any maximum of the density on a bond between two like atoms of a non-metal or metalloid to those atoms.", "Electrons between the atoms, as in an electride, count as an atom's unless the density has a maximum there.", "The remaining notes are on the crystal's structure and ground state.", "Without a U, r²SCAN can turn an insulating sulfide or selenide with moments into a metal, as r²SCAN did GaV₄S₈ in our tests, though most such metals had no gap in HSE06 either.", "r²SCAN can give a metal moments that are too large, or that the real one lacks, and can choose the wrong order."], "caution": "The crystal's structure or ground state is in some doubt; see the notes after the results.", "structure": {"origin_choice": 2, "cell": {"a": 10.656}, "sites": [["Zn", "8a", 0.125, 0.125, 0.125], ["Mn", "16d", 0.5, 0.5, 0.5], ["Se", "32e", 0.2578, 0.2578, 0.2578]], "relaxed_in": "r²SCAN", "starting_structure": "a calculated one from the Materials Project"}, "values": {"mean_charges_e": {"Zn": 0.82, "Mn": 1.21, "Se": -0.81}, "mean_basin_volumes_Å3": {"Zn": 15.1, "Mn": 11.2, "Se": 28.4}}, "ground_state": {"method": "r²SCAN", "program": "our DFT code", "energy_above_hull_meV_per_atom": 33, "magnetic_order": "ferromagnetic"}, "notes_on_the_results": {"notes": ["The remaining notes are on the crystal's structure and ground state.", "The Mn ions lie on a symmetry axis and, by a rough count from the net moment, may have their d level partly filled, and no run started from a Jahn–Teller distortion that alternates from ion to ion. So r²SCAN could have missed a gap that needs such a distortion, or an order of the orbitals or charges."]}, "run_times": {"this_property": ["Our DFT code, r²SCAN single point with Bader charges (14 atoms, 7×7×7 k-mesh, spin-polarised): 22 s on 16 vCPUs (AMD EPYC)."]}}